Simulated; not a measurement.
{"formula": "Al2O3", "space_group": "R-3c", "property": "point defect", "of": {"defect": "Y on Al's site"}, "method": {"name": "HSE06 supercell at one k-point, with the atoms relaxed from where r²SCAN left them after a search in PBEsol, and corrected for its size, with r²SCAN's changes of energy in a larger supercell of 190 atoms", "program": "VASP 6.6.1, with our DFT code for the band gap and the permittivities, and pydefect 0.10.1 for the correction", "known_error": "This sort of defect wasn't checked systematically, but donors' levels deeper than 0.1 eV were 0.3 eV from measured ones on average, and anion vacancies' 0.5 eV; it binds localised holes less deeply than our study in r²SCAN, by up to 2 eV in the widest gaps; those tests had no larger supercell and no relaxation in the hybrid. This method failed a later check on impurities of many sorts, though it would have passed without the cases in Ge. It missed 11 of 52 measured levels, and we allowed at most a fifth. With each missed one put at a band edge, it was off by 17% of the gap on average, and a guess of mid-gap by 24%. That leaves out 54 more, which it hadn't settled or hadn't been run for. Of the 33 in hosts other than Ge it missed 2, and was off by 9%, against that guess's 24%."}, "notes": ["Charges from +2 to −2 were calculated, in a supercell of 80 atoms whose images lie 9.5 Å apart. There, at one mean-value k-point, away from Γ, VASP relaxed 26 defect structures with PBEsol, and then, with r²SCAN, the best at each charge that the defect held. A relaxation stops, often at its first step in the second functional, once it is predicted to gain under 4 meV more in the first or 8 meV in the second, and that gain is counted. One that runs out of steps may have up to 50 meV left. The size correction (after Kumagai and Oba) uses a static permittivity of 9.3 to 11.3 by axis.", "An electron that might trap itself beside it wasn't sought.", "The remaining notes are on the crystal's structure and ground state.", "The gap in r²SCAN is typically 20 to 30% too narrow, by our tests."], "caution": "Some of these results are doubtful; see the notes after them.", "structure": {"cell": {"a": 4.759, "c": 12.995}, "sites": [["Al", "12c", 0, 0, 0.1481], ["O", "18e", 0.3064, 0, 0.25]], "relaxed_in": "r²SCAN", "starting_structure": "a measured one from the Crystallography Open Database"}, "values": {"stable_charges": null, "transition_levels": null}, "ground_state": {"method": "r²SCAN", "program": "our DFT code", "energy_above_hull_meV_per_atom": 0, "magnetic_order": "none"}, "notes_on_the_results": {"notes": ["VASP then relaxed the perfect cell and six of the defect's structures in HSE06, on the same lattice. The perfect cell's atoms hardly moved. The valence-band top is the perfect cell's highest level, moved by r²SCAN's step from its k-point to the true top, and the gap of 8.1 eV is HSE06's by our DFT code.", "With r²SCAN, VASP also relaxed the states that are stable or nearly so in a larger supercell, of 190 atoms whose images lie 12.7 Å apart, and corrected them likewise. That changed their energies by +0.09 eV at +1 and −0.09 eV at 0. HSE06 wasn't run in that cell, and its energies at those charges are given the same changes. A still larger cell might move a level by up to as much again, either way.", "Its levels in HSE06 aren't settled, since the study in r²SCAN, with self-interaction taken out, traps a hole on it, and the hybrid binds it less than that study does, and by under 0.6 eV if at all, starting from a structure from that study.", "Counting from the valence-band top, the study from r²SCAN's energies, in the same gap, has (+1/0) at 1.20 eV. That study's energy at a charge of +1 isn't plain r²SCAN's, whose self-interaction tends to spread a carrier. The trapped hole's energy is taken from its orbital, as calculated in the same structure without that carrier.", "These further numbers aren't settled. By HSE06's own states, at +2, +1, 0, −1 and −2, (+1/0) lies 0.38 eV above the valence-band top.", "The functionals r²SCAN and DD-RSH-CAM agree that this defect can turn positive (a donor level), but not on whether it can also turn negative (an acceptor level): in r²SCAN it is stable at a charge of +1 and 0; in DD-RSH-CAM at +2, +1, 0 and −2. A level counts here however deep it is, and needn't dope the crystal. The defect has no settled list of charges in HSE06. The one level that can be compared is (+1/0): r²SCAN and DD-RSH-CAM put it 15% and 18% of the way up their gaps, and differ by 3% of the gap. Levels that aren't settled in HSE06 are left out of this comparison, and the functionals may differ more on those. These results aren't independent: each hybrid starts from r²SCAN's structures and spins and tries no other charge, and r²SCAN takes HSE06's band edges.", "Across a series of dopants on Al's site in this crystal, r²SCAN, HSE06 and DD-RSH-CAM agree on the trend of the levels that all three give as values. Among 5 dopants, 13 pairs of those levels have the same charges and lie at least 5% of the gap apart in some functional, and all three put 13 of these pairs in the same order. That leaves out any level that one of them doesn't settle, on which they may agree less. On whether a dopant can turn positive, negative, both or neither anywhere in the gap, they agree for 6 of the 6 whose stable charges all three give."]}, "run_times": {"this_property": ["Our DFT code, r²SCAN single point (10 atoms, 100 k-points): 6 s on 4 vCPUs (Intel Xeon).", "Our DFT code, HSE06 single point with band energies (10 atoms, 4×4×4 k-mesh, bands at 1 k-point): 9 s on 16 vCPUs (AMD EPYC).", "Our DFT code, r²SCAN single point with band energies (10 atoms, 6×6×6 k-mesh, bands at 4 k-points): 5 s on 4 vCPUs (Intel Xeon).", "Our DFT code, r²SCAN DFPT Γ-point phonons, permittivity and Born charges with their ground state (10 atoms, 100 k-points, further k-points of its own for the field's response): 9 s on 16 vCPUs (AMD EPYC).", "pydefect, finite-size charge corrections, 36 runs: 2 to 5 s each on 4 vCPUs (AMD EPYC), summing to 96 s.", "Its runs, timed or not, include those on the perfect crystal, and the semilocal search for the defect's structures."]}}